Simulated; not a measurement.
{"series": "A free film of polar orthorhombic (Pca2₁) Hf0.5Zr0.5O2 with (111) faces, 5 layers of cations thick, at +1.5% biaxial strain", "what_changes": "what cancels the polarisation's bound charge", "about": "These values are gathered from the members' own records, and the series may have further members that aren't given here. A pair of members is compared in the methods that have both. The methods disagree on it if two put it in opposite orders, each by more than any stated margin, and it's otherwise too close to tell if one is within that margin. Signs are counted likewise. A percentage is null where the mean size is within the margin. Agreement between methods doesn't show that they're right.", "quantities": [{"quantity": "the film's gap, in eV", "methods_and_checks": [{"for": ["nothing"], "about": "Single points, in VASP unless another code is named, on r²SCAN+rVV10 structures that the learned potential PET-MAD searched, at 0 K with static nuclei. One-shot HSE06 is HSE06's energy and levels on r²SCAN+rVV10's orbitals, without self-consistency. The crystals' ionisation energies in HSE06, one-shot or self-consistent, against 9 from photoemission on oxides and GaN: 7% off on average (our mark is 10%), and 3 are too large in size; the changes between them are 71% off (mark 50%), and 24 of 27 go the right way. This missed our marks. A search with twice the effort, from another seed, found a lower form, by over 0.02 J/m², in 0 of 40 bare films that keep their phase. The largest gain was 0.00 J/m², or 0% of their mean surface energy. The records give the forms so found, but a film with no such start may have missed as much. One-shot gaps are wider than self-consistent ones by 10% in TiO2, 32% in CeO2, and within 5% of them in our other compounds that had both."}, {"for": ["1 × (OH⁻ added on the polarisation's positive face and H⁺ added on its negative one)"], "about": "Single points, in VASP unless another code is named, on r²SCAN+rVV10 structures that the learned potential PET-MAD searched, at 0 K with static nuclei. One-shot HSE06 is HSE06's energy and levels on r²SCAN+rVV10's orbitals, without self-consistency. The crystals' ionisation energies in HSE06, one-shot or self-consistent, against 9 from photoemission on oxides and GaN: 7% off on average (our mark is 10%), and 3 are too large in size; the changes between them are 71% off (mark 50%), and 24 of 27 go the right way. This missed our marks. A search with twice the effort, from another seed, found a lower form, by over 0.02 J/m², in 3 of 34 films with an ending or moved ions that keep their phase. The largest gain was 0.09 J/m², or 8% of their mean surface energy. The records give the forms so found, but a film with no such start may have missed as much. With hydrogen on the faces, the levels depend on which of several nearly tied arrangements is lowest. In 33 of our first 94 watered films with several forms, those within 0.1 eV of each other differed by over 0.5 eV in the vacuum's step, and by up to 1.9 eV, or 30% of an ionisation energy. One-shot gaps are wider than self-consistent ones by 10% in TiO2, 32% in CeO2, and within 5% of them in our other compounds that had both."}], "members": [{"member": "nothing", "note": "Its faces have over 11 μC/cm² of uncancelled charge.", "r²SCAN+rVV10": 3.14, "one-shot HSE06": 4.34}, {"member": "1 × (OH⁻ added on the polarisation's positive face and H⁺ added on its negative one)", "r²SCAN+rVV10": 4.04, "one-shot HSE06": 5.29}], "agreement": {"margin": 0.05, "one-shot HSE06 against r²SCAN+rVV10": {"on_each_member's_sign": {"agree": 2, "disagree": 0}, "on_each_pair's_order": {"agree": 1, "disagree": 0}, "mean_difference": 1.22, "mean_absolute_difference_as_percent_of_the_mean_size": 34.1, "mean_absolute_difference_in_changes_between_members_as_percent_of_their_mean_size": 5.6}}}, {"quantity": "the vacuum's level beside the polarisation's negative face, over that beside its positive one, in eV", "methods_and_checks": [{"for": ["nothing"], "about": "Single points, in VASP unless another code is named, on r²SCAN+rVV10 structures that the learned potential PET-MAD searched, at 0 K with static nuclei. One-shot HSE06 is HSE06's energy and levels on r²SCAN+rVV10's orbitals, without self-consistency. It hasn't been checked against measurements. A search with twice the effort, from another seed, found a lower form, by over 0.02 J/m², in 0 of 40 bare films that keep their phase. The largest gain was 0.00 J/m², or 0% of their mean surface energy. The records give the forms so found, but a film with no such start may have missed as much."}, {"for": ["1 × (OH⁻ added on the polarisation's positive face and H⁺ added on its negative one)"], "about": "Single points, in VASP unless another code is named, on r²SCAN+rVV10 structures that the learned potential PET-MAD searched, at 0 K with static nuclei. One-shot HSE06 is HSE06's energy and levels on r²SCAN+rVV10's orbitals, without self-consistency. It hasn't been checked against measurements. A search with twice the effort, from another seed, found a lower form, by over 0.02 J/m², in 3 of 34 films with an ending or moved ions that keep their phase. The largest gain was 0.09 J/m², or 8% of their mean surface energy. The records give the forms so found, but a film with no such start may have missed as much. With hydrogen on the faces, the levels depend on which of several nearly tied arrangements is lowest. In 33 of our first 94 watered films with several forms, those within 0.1 eV of each other differed by over 0.5 eV in the vacuum's step, and by up to 1.9 eV, or 30% of an ionisation energy."}], "members": [{"member": "nothing", "note": "Its faces have over 11 μC/cm² of uncancelled charge.", "r²SCAN+rVV10": 1.28, "r²SCAN": 1.29, "PBEsol": 1.16, "LDA": 1.16}, {"member": "1 × (OH⁻ added on the polarisation's positive face and H⁺ added on its negative one)", "r²SCAN+rVV10": -0.69, "r²SCAN": -0.69, "PBEsol": -0.63, "LDA": -0.62}], "agreement": {"margin": 0.05, "all methods": {"on_each_member's_sign": {"agree": 2, "disagree": 0}, "on_each_pair's_order": {"agree": 1, "disagree": 0}}, "r²SCAN against r²SCAN+rVV10": {"on_each_member's_sign": {"agree": 2, "disagree": 0}, "on_each_pair's_order": {"agree": 1, "disagree": 0}, "mean_difference": 0.005, "mean_absolute_difference_as_percent_of_the_mean_size": 0.5, "mean_absolute_difference_in_changes_between_members_as_percent_of_their_mean_size": 0.5}, "PBEsol against r²SCAN+rVV10": {"on_each_member's_sign": {"agree": 2, "disagree": 0}, "on_each_pair's_order": {"agree": 1, "disagree": 0}, "mean_difference": -0.03, "mean_absolute_difference_as_percent_of_the_mean_size": 9.1, "mean_absolute_difference_in_changes_between_members_as_percent_of_their_mean_size": 9.1}, "LDA against r²SCAN+rVV10": {"on_each_member's_sign": {"agree": 2, "disagree": 0}, "on_each_pair's_order": {"agree": 1, "disagree": 0}, "mean_difference": -0.025, "mean_absolute_difference_as_percent_of_the_mean_size": 9.6, "mean_absolute_difference_in_changes_between_members_as_percent_of_their_mean_size": 9.6}}}, {"quantity": "the polar shift in the film's middle, as a percentage of the crystal's", "methods_and_checks": [{"for": ["nothing"], "about": "Single points, in VASP unless another code is named, on r²SCAN+rVV10 structures that the learned potential PET-MAD searched, at 0 K with static nuclei. One-shot HSE06 is HSE06's energy and levels on r²SCAN+rVV10's orbitals, without self-consistency. It hasn't been checked against measurements. A search with twice the effort, from another seed, found a lower form, by over 0.02 J/m², in 0 of 40 bare films that keep their phase. The largest gain was 0.00 J/m², or 0% of their mean surface energy. The records give the forms so found, but a film with no such start may have missed as much."}, {"for": ["1 × (OH⁻ added on the polarisation's positive face and H⁺ added on its negative one)"], "about": "Single points, in VASP unless another code is named, on r²SCAN+rVV10 structures that the learned potential PET-MAD searched, at 0 K with static nuclei. One-shot HSE06 is HSE06's energy and levels on r²SCAN+rVV10's orbitals, without self-consistency. It hasn't been checked against measurements. A search with twice the effort, from another seed, found a lower form, by over 0.02 J/m², in 3 of 34 films with an ending or moved ions that keep their phase. The largest gain was 0.09 J/m², or 8% of their mean surface energy. The records give the forms so found, but a film with no such start may have missed as much. With hydrogen on the faces, the levels depend on which of several nearly tied arrangements is lowest. In 33 of our first 94 watered films with several forms, those within 0.1 eV of each other differed by over 0.5 eV in the vacuum's step, and by up to 1.9 eV, or 30% of an ionisation energy."}], "members": [{"member": "nothing", "note": "Its faces have over 11 μC/cm² of uncancelled charge.", "r²SCAN+rVV10": 73.0}, {"member": "1 × (OH⁻ added on the polarisation's positive face and H⁺ added on its negative one)", "r²SCAN+rVV10": 108.0}]}]}